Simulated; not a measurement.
{"formula": "SrGe2P2", "space_group": "P4_2mc", "property": "electronic permittivity and Born charges", "method": {"name": "HSE06 perturbation theory, with the ions held, on the structure from r²SCAN", "program": "dft", "known_error": "In our tests of HSE06 on 19 crystals without moments, the electronic permittivity was typically 2% from the measured one, and at worst 35% too low."}, "notes": ["The structure's stability wasn't tested in HSE06."], "caution": "Some of these results are doubtful; see the notes after them.", "structure": {"cell": {"a": 7.532, "c": 8.321}, "sites": [["Sr", "2a", 0, 0, 0], ["Sr", "2c", 0, 0.5, 0.0297], ["Ge", "4e", 0.1655, 0.5, 0.6195], ["Ge", "4e", 0.3301, 0.5, 0.3674], ["P", "8f", 0.2302, 0.2433, 0.7603]], "relaxed_in": "r²SCAN", "starting_structure": "a guess, made by putting other elements into another crystal's structure, and relaxing or resizing it with learned potentials"}, "values": {"electronic_permittivity": null, "refractive_index": null, "principal_refractive_indices": null, "birefringence": null, "reflectance_below_the_gap": null, "electronic_polarisability_Å3_per_formula_unit": null, "electronic_permittivity_tensor": null, "born_charges_e": null}, "ground_state": {"method": "r²SCAN", "program": "dft", "energy_above_hull_meV_per_atom": 21, "magnetic_order": "none"}, "notes_on_the_results": {"notes": ["Those differ slightly, which adds to the error of any difference between the runs, and can by itself fail a check.", "The numbers that follow are only as calculated, and are too unsure to count as results. The response to a field didn't converge with the k-points of our usual mesh, and no finer one was run.", "Electronic permittivity ε∞, with the ions held: 9.81 in the plane of a and b and 9.15 along c, with a mean of 9.59. Well below the gap and above the vibrations, the mean gives a refractive index of 3.097, and the birefringence is 0.108, with the lower index for a field along c.", "Born charges in e, as means over directions: Sr1 +3.22 (principal values +2.81, +3.28 and +3.57), Sr2 +2.74 (principal values +1.75, +3.06 and +3.40), Ge1 +1.03 (principal values +0.83, +1.01 and +1.24), Ge2 +1.09 (principal values +0.28, +1.05 and +1.93), P −2.55 (principal values −2.95, −2.63 and −2.06).", "Where the gap without exact exchange is narrow or closed, as it is here, HSE06's electronic permittivity can be far off.", "The remaining notes are on the crystal's structure and ground state.", "At its size, the gap in r²SCAN is typically 20 to 40% too narrow, by our tests, and can be under half the real one."]}, "run_times": {"this_property": ["HSE06 single point (20 atoms, 3×3×3 k-mesh): 52 s on 16 vCPUs (Intel Xeon).", "HSE06 DFPT permittivity and Born charges with their ground state (20 atoms, 3×3×3 k-mesh): 13 min on 32 vCPUs (Intel Xeon).", "r²SCAN DFPT permittivity and Born charges with their ground state (20 atoms, 3×3×3 k-mesh): 2.0 min on 16 vCPUs (Intel Xeon).", "r²SCAN DFPT permittivity and Born charges with their ground state (20 atoms, 48 k-points, 6×6×6 k-mesh for the density and further k-points of its own for the field's response): 3.2 min on 16 vCPUs (Intel Xeon).", "Together these used 8.7 vCPU-hours."]}}